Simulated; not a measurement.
{"formula": "CsNpCl6", "space_group": "R-3m", "property": "Mössbauer parameters", "of": {"nucleus": "237Np"}, "method": {"name": "r²SCAN", "program": "dft", "known_error": "In our tests its isomer shifts missed 6 measured ones by 6 mm/s on average, of a range of 92."}, "notes": ["The parameters are for atoms at rest. They are calculated with harder PAW data than usual. Velocities are for the γ ray of 59.54 keV. They are calculated without the U, on the structure and in the magnetic order that r²SCAN+U gave. The coupling is eQVzz, for the ground level's tabulated quadrupole moment Q of +3886 mb (Stone, IAEA, INDC(NDS)-0833, 2021).", "The isomer shift is against NpAl₂, from the density at the nucleus by a straight line that is fitted to the measured shifts of 6 sites. So few sites, of which only one is in a metal, make the known error itself unsure. The one of Np(VI) was missed by 16 mm/s when it was left out of the fit. We haven't compared this nucleus's calculated couplings with measured ones.", "Spin–orbit coupling is left out, which can move the gradients at and beside Np. In our tests it moved some heavy elements' by next to nothing, and Bi's in Bi₂Se₃ by over half.", "The gradients are those of the magnetic state, whose order, uneven filling of the orbitals or slight distortion can give a site a gradient or an asymmetry that the structure's symmetry forbids.", "The remaining notes are on the crystal's structure and ground state.", "The ground state's moments on neptunium are the spins alone, without the orbital moments that spin–orbit coupling brings. The real moments on neptunium, and their order, may be quite different, or they may vanish.", "r²SCAN+U can choose the wrong magnetic order, or give one to a crystal that really has none."], "caution": "The crystal's structure or ground state is in some doubt; see the notes after the results.", "structure": {"cell": {"a": 10.029, "c": 9.249}, "sites": [["Cs", "3a", 0, 0, 0], ["Np", "3b", 0, 0, 0.5], ["Cl", "18h", 0.1178, 0.8822, 0.66]], "relaxed_in": "r²SCAN+U (U = 1 eV on Np)", "starting_structure": "a calculated one from the Alexandria database"}, "values": {"sites": {"Np": {"isomer_shift_mm_per_s": -26, "quadrupole_coupling_mm_per_s": null}}}, "ground_state": {"method": "r²SCAN+U", "program": "dft", "energy_above_hull_meV_per_atom": 17, "magnetic_order": "antiferromagnetic"}, "notes_on_the_results": {"notes": ["At Np the calculation gives a quadrupole coupling eQVzz of +12.89 mm/s, from Vzz = +6.59 at 46° to its shortest bond (to Cl) and η = 0.42, with Vzz in 10²¹ V/m².", "No quadrupole coupling is given as a value, since the f shell may be partly filled, and this calculation can't be relied on for which of its orbitals are filled.", "No hyperfine field is given, since at Np it usually comes mostly from the 5f electrons' orbital moment, which needs spin–orbit coupling.", "The remaining notes are on the crystal's structure and ground state.", "An order of the f orbitals strains the crystal by up to 0.7% and shifts atoms by up to 0.01 Å, which is averaged out in the structure that is given.", "The electrons with a U may settle in several states, and this is the lowest that a search found in this cell."]}, "run_times": {"this_property": ["r²SCAN single point, 2 runs (16 atoms, spin-polarised): 20 s (24 k-points) and 55 s (80 k-points) on 16 vCPUs (AMD EPYC).", "r²SCAN single point with electric field gradients (16 atoms, 80 k-points, spin-polarised, 800 eV cutoff): 2.9 min on 16 vCPUs (AMD EPYC).", "Together these used 67 vCPU-minutes."]}}